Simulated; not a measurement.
{"formula": "Rb3LiCu2Cl8", "space_group": "C2/m", "property": "effective masses", "method": {"name": "r²SCAN+rVV10 without spin–orbit coupling or phonons, as the bare bands' conductivity masses, averaged over each edge's carriers at 300 K", "program": "The DFT code and BoltzTraP2 26.3.1"}, "notes": ["A carrier's mass is the harmonic mean over directions.", "The distance to the next band is the least at one k-point, among the states within 0.1 eV of the edge.", "The moments are held in their order, which a real crystal may have lost at 300 K. Another order, even of nearly the same energy, can halve or double a heavy mass.", "Values are capped at 50 mₑ. A heavier mass is only rough, and the interpolation's noise can make it far too light.", "The remaining notes are on the crystal's structure and ground state.", "Without a U, the gap in r²SCAN+rVV10 of a compound with moments on an open d shell can be several times too narrow.", "r²SCAN+rVV10 can choose the wrong magnetic order, or give one to a crystal that really has none."], "caution": "Some of these results are doubtful; see the notes after them.", "values": {"electron_mass_mₑ": 5.8, "electron_masses_by_direction_mₑ": {"along b": 3.9, "at 3° from a": 4.8, "at 3° from the normal to the ab plane": 20}, "electron_density_of_states_mass_mₑ": 4.6, "effective_density_of_conduction_states_at_300_K_per_cm3": 2.5e+20, "distance_to_the_next_conduction_band_of_its_spin_eV": 0.0, "hole_mass_mₑ": 2.0, "hole_masses_by_direction_mₑ": {"along b": 0.66, "at 12° from [101]": "over 50", "at 4° from [10−1]": "over 50"}, "hole_density_of_states_mass_mₑ": 5.9, "effective_density_of_valence_states_at_300_K_per_cm3": 3.6e+20, "distance_to_the_next_valence_band_of_its_spin_eV": 0.02}, "structure": {"cell": {"a": 11.825, "b": 7.052, "c": 8.963, "beta": 95.02}, "sites": [["Rb", "2a", 0, 0, 0], ["Rb", "4i", 0.3472, 0, 0.6289], ["Li", "2c", 0, 0, 0.5], ["Cu", "4i", 0.3185, 0, 0.2131], ["Cl", "4i", 0.1629, 0, 0.3324], ["Cl", "4i", 0.3481, 0, 0.9784], ["Cl", "8j", 0.0926, 0.2369, 0.6863]], "relaxed_in": "r²SCAN+rVV10", "starting_structure": "a calculated one from the Alexandria database"}, "ground_state": {"method": "r²SCAN+rVV10", "program": "dft", "energy_above_hull_meV_per_atom": 72, "magnetic_order": "antiferromagnetic"}, "notes_on_the_results": {"notes": ["Holes: 0.66 mₑ along b, 180 at 12° from [101] and 300 at 4° from [10−1], with a harmonic mean of 1.98. Their density-of-states mass, with all bands and valleys, is 5.94 mₑ. At the edge's own wavevector, the next band of its spin lies 0.05 eV lower. Among the states within 0.1 eV of the edge, that vertical distance falls to about 0.02 eV.", "The gap of these bands, 0.32 eV, is well under HSE06's, 2.19, but HSE06 can overstate the gaps of such compounds, so either may be the nearer.", "The magnetic cell is twice as large as the crystal's primitive cell. That folds the bands, so the next band can be the same one, brought from another wavevector.", "The remaining notes are on the crystal's structure and ground state.", "The crystal's relaxation began in space group P-3m1 with 14 atoms in the primitive cell, and didn't keep that symmetry.", "Against the structure on which the magnetic orders were first compared, the lowest one's relaxation strains the crystal by up to 5.3% and shifts atoms by up to 0.20 Å."], "on_the_method": {"known_error": "We have no test on magnets or on bands as narrow as its electrons', whose masses depend strongly on the functional, and whose real carriers often hop as small polarons."}}, "run_times": {"this_property": ["r²SCAN+rVV10 single point with band energies, 6 runs (28 atoms, 144 k-points, spin-polarised): from 62 s (bands at 26 k-points) to 7.0 min (bands at 320 k-points) on 16 vCPUs, summing to 20 min.", "BoltzTraP2, band interpolation and Boltzmann transport (28 atoms, 14 bands, 411 irreducible k-points): 6 s on 4 vCPUs (Intel Xeon).", "Together these used 5.4 vCPU-hours."]}}